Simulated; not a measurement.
{"formula": "RbPmMo2O8", "space_group": "P-3m1", "property": "refractive index and optical absorption", "method": {"name": "r²SCAN by independent particles, moved to HSE06's gap, without excitons, local fields, phonons or spin–orbit coupling", "program": "our DFT code", "known_error": "We have no test with 4f electrons held in the core, and in our tests on 54 other crystals with direct gaps over 1.2 eV, it missed the refractive index measured below the gap by 3% on average."}, "notes": ["The 4f electrons of Pm are held in the core, so every transition from or to them is missing, and the real crystal can absorb light below these onsets.", "The onsets share the error of HSE06's gap. In our tests on 35 oxides of early transition metals to which it gave over 4 eV, HSE06's gap was always wider than the measured one, mostly an edge of absorption, by 1.0 eV on average.", "The remaining notes are on the crystal's structure and ground state.", "Pm is calculated as trivalent, with its 4f electrons held in the core, so their moment and levels are left out. Its PAW file is pslibrary's, regenerated with an added f projector that was set by agreement with VASP.", "The gap in r²SCAN is usually too narrow, but the 4f levels that are left out, above all Pr's and Tb's, can really lie inside a wide gap, and make the real one narrower still."], "caution": "The crystal's structure or ground state is in some doubt; see the notes after the results.", "values": {"refractive_index_at_long_wavelengths": 1.77, "electronic_permittivity": 3.14, "refractive_index_at_589_nm": 1.81, "refractive_index_at_589_nm_by_polarisation": {"across c": 1.79, "along c": 1.84}, "birefringence_at_long_wavelengths": 0.044, "birefringence_at_589_nm": 0.046, "abbe_number": 30, "onset_of_direct_absorption_at_1_per_μm_eV": 5.6, "onset_above_band_gap_eV": 0.06, "onset_of_direct_absorption_at_10_per_μm_eV": 5.74, "direct_absorption_at_589_nm_per_μm": 0, "efficiency_of_an_ideal_solar_cell_0.5_μm_thick_by_direct_absorption_percent": 0.0}, "structure": {"cell": {"a": 6.053, "c": 7.808}, "sites": [["Rb", "1a", 0, 0, 0], ["Pm", "1b", 0, 0, 0.5], ["Mo", "2d", "1/3", "2/3", 0.2375], ["O", "2d", "1/3", "2/3", 0.0171], ["O", "6i", 0.1726, 0.8274, 0.312]], "relaxed_in": "r²SCAN", "starting_structure": "a calculated one from the Alexandria database"}, "ground_state": {"method": "r²SCAN", "program": "our DFT code", "energy_above_hull_meV_per_atom": 47, "magnetic_order_without_4f_moments": "none"}, "notes_on_the_results": {"notes": ["Every transition is moved up by 1.05 eV, which makes the least direct gap 5.58 eV, as in HSE06. The band gap in HSE06 is 5.55 eV, and without phonons nothing is absorbed between the two.", "The transition across r²SCAN's least direct gap, at Γ, is weak: its Kane energy 2|p|²/m is 0.91 eV, as a mean over polarisations (0.38 across c and 2.0 along c). Several states lie at each end, and the Kane energy is summed over those at one end. The first transition at that point whose mean Kane energy is 1 eV or more lies 0.13 eV higher.", "The polarisations' onsets lie close together: their spread, from where one reaches 1 per μm to where all do, is 0.03 eV.", "Up to 13 eV, the mean ε₂, smoothed by 0.1 eV, has peaks of 6.3 at 6.3 eV, 4.2 at 8.7 eV, 3.0 at 10.9 eV and 2.4 at 11.9 eV.", "The remaining notes are on the crystal's structure and ground state.", "The crystal lies 47 meV per atom above another structure of this formula, one built by analogy with a form of RbPrMo₂O₈, in space group P4/nnc."]}, "run_times": {"this_property": ["Our DFT code, HSE06 single point with band energies (12 atoms, 18 k-points, bands at 2 k-points): 28 s on 16 vCPUs (Intel Xeon).", "Our DFT code, r²SCAN single point with independent-particle optics (12 atoms, 100 k-points, 111 bands, k·p interpolation between the k-points): 49 s on 4 vCPUs (Intel Xeon).", "Our DFT code, r²SCAN single point with independent-particle optics (12 atoms, 100 k-points, 1 k-point for the optics, 44 empty bands): 16 s on 4 vCPUs (Intel Xeon).", "Together these used 12 vCPU-minutes."]}}